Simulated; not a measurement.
{"formula": "GaSb", "space_group": "P6_3mc", "property": "point defect", "of": {"defect": "Te on Sb's site"}, "method": {"name": "r²SCAN+rVV10 supercell at one k-point, searched from several starting structures in PBEsol, corrected for its size, and set against HSE06's band edges", "program": "VASP 6.6.1, with our DFT code for the band edges and the permittivity, and pydefect 0.10.1 for the correction"}, "notes": ["Charges from +1 to −1 were calculated, in a supercell of 48 atoms whose images lie 11.2 Å apart. There, at one mean-value k-point, away from Γ, VASP relaxed twelve defect structures with PBEsol, and then, with r²SCAN+rVV10, the best at each charge that the defect held. A relaxation stops, often at its first step in the second functional, once it is predicted to gain under 4 meV more in the first or 8 meV in the second, and that gain is counted. One that runs out of steps may have up to 50 meV left. The size correction (after Kumagai and Oba) uses a static permittivity of 14.8 to 15.3 by axis. Across a direct gap of only 0.45 eV that permittivity may be too large, and so the correction too small.", "Only the nearest neighbours are listed, so longer bonds may be left out.", "The remaining notes are on the crystal's structure and ground state.", "The ground state's two gaps alone don't show whether spin–orbit coupling has inverted the bands.", "With spin–orbit coupling a gap in r²SCAN+rVV10 is usually too narrow, unless the bands are inverted, so it needn't be nearer the real one than the gap without."], "caution": "The crystal's structure or ground state is in some doubt; see the notes after the results.", "structure": {"cell": {"a": 4.301, "c": 7.094}, "sites": [["Ga", "2b", "1/3", "2/3", 0], ["Sb", "2b", "1/3", "2/3", 0.3737]], "relaxed_in": "r²SCAN+rVV10", "starting_structure": "a calculated one from the Materials Project"}, "values": {"host_band_gap_eV": 0.74, "stable_charges": [1, 0], "transition_levels": [{"charges": "+1/0", "above_valence_band_eV": 0.73, "below_conduction_band_eV": 0.01, "kind": "shallow donor"}], "formation_energy_with_fermi_level_at_valence_band_top_eV": {"+1": 0.26, "0": 0.99, "-1": 2.36}, "formation_energy_with_fermi_level_in_mid_gap_eV": 0.63, "growth_for_these_energies": {"favours_the_defect": "most", "chemical_potentials_from_elements_at_0_K_eV": {"Te": -0.44, "Sb": 0.0}, "in_equilibrium_with": ["solid GaTe from the Materials Project"]}}, "ground_state": {"method": "r²SCAN+rVV10", "program": "our DFT code", "energy_above_hull_meV_per_atom": 12, "magnetic_order": "none"}, "notes_on_the_results": {"notes": ["Aligned by the mean electrostatic potential, HSE06's valence-band top lies 0.13 eV below r²SCAN+rVV10's, and its conduction-band bottom 0.20 eV above r²SCAN+rVV10's, whose gap is 0.41 eV with the supercell's settings. These values leave out spin–orbit coupling, which narrows the ground state's gap by 0.23 eV. Unless it is said below, a deep level stays put while those edges move, so its depth changes by that edge's shift.", "The level (+1/0) is shallow: no deeper state of its electron was found by a search that began in PBEsol, and a hydrogen-like model with a calculated band mass of 0.1 free-electron masses binds it by under 0.01 eV. No negative state was found to be stable in the gap (though the crossing (+1/−1) lies only 0.31 eV inside the conduction band).", "At a charge of +1, it has 4 Ga at 2.74 Å, where Sb had 4 Ga at 2.64 Å.", "At a charge of −1 it or the atoms near it can rearrange, but the best such structure that was found misses being stable by 0.63 eV where it comes nearest: it has 4 Ga at 2.66 to 3.13 Å, where Sb had 4 Ga at 2.64 Å, and lies 1.1 Å off the site.", "The remaining notes are on the crystal's structure and ground state.", "The crystal lies 12 meV per atom above another structure of this formula, one from the Materials Project in space group F-43m.", "In r²SCAN+rVV10, a gap as narrow as this crystal's is often half the real one, or less."], "on_the_method": {"known_error": "Twenty donors' levels were 0.15 eV from measured ones on average, but the seven deeper than 0.1 eV were 0.4 off and the worst 1.4; formation energies were 0.5 eV off for Schottky and Frenkel pairs, nearly all in halides, and a like calculation of neutral oxygen vacancies was 0.8 eV off."}}, "run_times": {"this_property": ["Our DFT code, r²SCAN single point, 2 runs (4 atoms): 6 s (108 k-points) and 9 s (486 k-points) on 4 vCPUs.", "Our DFT code, r²SCAN single point with band energies, 2 runs (4 atoms, 245 k-points): 7 s (bands at 15 k-points) and 12 s (bands at 112 k-points) on 4 vCPUs (Intel Xeon).", "Our DFT code, HSE06 single point with band energies (4 atoms, 196 k-points, bands at 2 k-points): 27 s on 16 vCPUs (AMD EPYC).", "Our DFT code, r²SCAN single point with band energies (4 atoms, 196 k-points, bands at 4 k-points): 6 s on 4 vCPUs (AMD EPYC).", "Our DFT code, r²SCAN DFPT Γ-point phonons, permittivity and Born charges with their ground state (4 atoms, 486 k-points, 1,568-point k-mesh for the density and further k-points of its own for the field's response): 68 s on 16 vCPUs (AMD EPYC).", "pydefect, finite-size charge corrections, 11 runs: 2 to 3 s each on 4 vCPUs, summing to 28 s.", "Its runs, timed or not, include those on the perfect crystal, and any on an element, but not those behind its hull of competing phases."]}}